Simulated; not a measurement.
{"what": "The passage of one Sb atom through monolayer h-BN with a divacancy.", "series": ["Metals through monolayer h-BN with a divacancy (the metal changes)", "Sb through openings in monolayer h-BN (the opening changes)", "Sb through sheets with a divacancy (the sheet changes)"], "method": "Plane-wave PAW DFT in our DFT code, with a smooth cutoff about 510 eV, Gaussian smearing of 0.01 eV, a dipole correction and a search for lower electronic states at each minimum and top. Structures, and every value that names no other method, are from r²SCAN+rVV10 on Γ alone, at its own lattice constant. The values of HSE06+rVV10, rev-vdW-DF2, RPBE are single points at those structures, and not their own minima or saddles. HSE06's rVV10 has our DFT code's own fitted damping. RPBE has no dispersion. The periodic cell is neutral, with one guest, and the sheet free-standing, with no substrate, metal film or field. Energies are static, with no zero-point or thermal terms, and with collinear spin and no spin–orbit coupling.", "search": "The learned potential PET-MAD-S 1.6 proposed the structures: it dropped the atom on up to ten spots of each face (or of one, where they're alike) and put it at 16 random places in the sheet, all within 2.5 Å of the defect's middle, and relaxed 4 ways through, of which 1 had its minima relaxed in DFT. The minima and tops given here were then relaxed in r²SCAN+rVV10, with every atom free and the cell fixed, the tops by a climbing elastic band. The atom was also dropped into the widest channel in r²SCAN+rVV10 itself. The path is the lowest over all those hops, which may be joined through copies by symmetry. Hops that looked far lower than the highest weren't climbed. No path was tried on which the atom stays behind in place of one of the sheet's, so a lower route may exist.", "lab_check": "The barriers are unchecked, as we found no measured one for a metal's passage through a known opening. Against related measurements, mostly on supported sheets or bulk crystals, r²SCAN+rVV10 missed two of our marks. Taking a top under the free atom's energy plus 0.3 eV as passable, it gave 4 of 5 reported outcomes (3 of them inferred with DFT's help), but not the only one that was blocked, Au at bilayer silica. For K on graphene it gave a binding 46% (0.46 eV) stronger, and a height just over 7% lower, than those on graphite, against marks of 25% and 7%. It met our marks on 6 bond lengths in graphene's holes (1.2% off on average; 4 are EXAFS fits of N-doped carbon powders) and on adatoms' sites and magnetism (5 of 6 right, but not Co's site).", "known_errors": "The search can miss a lower path or minimum. A second one, with other random starts and twice the effort, moved 5 of 58 random cases' barriers by over 0.1 eV: one down by 0.4 eV (53%), and four up by 8 to 14%. Another learned potential led DFT to a barrier over 0.1 eV lower in 2 of 27 (by 4 to 5%), and to such a deeper minimum in 1 of 28 (by 7% of its binding). Cells about twice as large moved 10 barriers by 0.05 eV on average (1.5% of their mean, but 45% of the smallest), and their binding energies by up to 7%, though the cases that depend most on the k-mesh weren't among them. In 4 cases VASP, on the same structures, differed by up to 0.02 eV in the barrier (at most 8%) and up to 0.13 eV in the binding energy (29% of that one).", "definitions": "A minimum counts if the guest has pulled none of the sheet's atoms from its place and lies within 3.3 Å of the defect's axis, or else only where no other was found. A landing is the lowest such one that an atom dropped from that side relaxed into, which can lie within the sheet, or at which the proposed paths stopped at over 0.5 Å from the middle on that side, if the way from there has the same top. A barrier is the path's top over that landing, so it leaves out the energy to get away again afterwards. The binding energy is the free atom's and the empty sheet's, less that of the deepest minimum that counts, which needn't lie on the path. A height is over the sheet's middle plane, as that lies about the atom. The solid metal is rhombohedral Sb.", "empty_sheet": {"cell": "B35N35", "unstrained_lattice_constant_A": 2.499, "faces_are_alike": true, "widest_straight_channel_radius_to_the_nuclei_A": 1.9, "buckling_A": 0.02, "cell_moment_muB": {"r²SCAN+rVV10": 0.0, "HSE06+rVV10": 0.0, "rev-vdW-DF2": 0.0, "RPBE": 0.0}, "highest_filled_and_lowest_empty_level_from_the_upper_vacuum_eV": {"r²SCAN+rVV10": [-6.04, -4.43], "HSE06+rVV10": [-6.59, -4.02]}, "about": "This is the lowest form that was found from starts near the plain cut. One whose atoms have hopped to other sites could be lower.", "largest_move_as_the_opening_relaxed_A": 0.24}, "free_atom_moment_muB": {"r²SCAN+rVV10": 3.0, "HSE06+rVV10": 3.0, "rev-vdW-DF2": 3.0, "RPBE": 3.0}, "outcome": "In r²SCAN+rVV10 the opening holds the atom 5.6 eV more tightly than the perfect sheet does, so getting away costs more than passing.", "energies": {"barrier_from_above_eV": {"r²SCAN+rVV10": 1.47, "HSE06+rVV10": 1.37, "rev-vdW-DF2": 1.49, "RPBE": 1.54}, "binding_energy_eV": {"r²SCAN+rVV10": 5.79, "HSE06+rVV10": 6.07, "rev-vdW-DF2": 5.75, "RPBE": 4.88}, "top_over_the_free_atom_eV": {"r²SCAN+rVV10": -4.32, "HSE06+rVV10": -4.7, "rev-vdW-DF2": -4.25, "RPBE": -3.34}, "deepest_minimum_over_the_solid_metal_eV": {"r²SCAN+rVV10": -3.0}, "top_over_the_solid_metal_eV": {"r²SCAN+rVV10": -1.53}, "deepest_minimum_over_an_adatom_on_the_perfect_sheet_eV": {"r²SCAN+rVV10": -5.63, "HSE06+rVV10": -5.89, "rev-vdW-DF2": -5.57, "RPBE": -5.0}, "top_over_an_adatom_on_the_perfect_sheet_eV": {"r²SCAN+rVV10": -4.16, "HSE06+rVV10": -4.52, "rev-vdW-DF2": -4.08, "RPBE": -3.45}}, "agreement": {"barrier_from_above": "The 4 functionals span 0.17 eV (12% of r²SCAN+rVV10's value), and agree on the sign.", "binding_energy": "The 4 functionals span 1.19 eV (21% of r²SCAN+rVV10's value), and agree on the sign.", "top_over_the_free_atom": "The 4 functionals span 1.36 eV (31% of r²SCAN+rVV10's value), and agree on the sign."}, "rates": {"about": "log₁₀ of the passages a second of an atom at the upper landing, by Arrhenius's law with an assumed, and not calculated, attempt frequency of 10¹³ per second. It leaves out getting away on the far side, and the atom's leaving by easier ways.", "at_100_C": {"r²SCAN+rVV10": -6.9, "HSE06+rVV10": -5.5, "rev-vdW-DF2": -7.1, "RPBE": -7.8, "spread_in_decades": 2.3}, "at_400_C": {"r²SCAN+rVV10": 2.0, "HSE06+rVV10": 2.7, "rev-vdW-DF2": 1.8, "RPBE": 1.5, "spread_in_decades": 1.3}}, "landing_from_above": {"height_A": 1.19, "nearest_neighbours_A": {"N": [2.1, 2.11], "B": [2.37, 2.37]}, "guest_hirshfeld_moment_muB": 0.23, "guest_bader_charge_e": 1.05, "largest_move_of_a_sheet_atom_A": 0.52, "cell_moment_muB": {"r²SCAN+rVV10": 1.0, "HSE06+rVV10": 1.0, "rev-vdW-DF2": 1.0, "RPBE": 1.0}, "highest_filled_and_lowest_empty_level_from_the_upper_vacuum_eV": {"r²SCAN+rVV10": [-4.55, -3.3], "HSE06+rVV10": [-4.98, -3.18]}}, "top_of_the_path": {"height_A": -0.0, "nearest_neighbours_A": {"N": [2.04, 2.04], "B": [2.12, 2.12]}, "guest_hirshfeld_moment_muB": 0.47, "guest_bader_charge_e": 1.12, "largest_move_of_a_sheet_atom_A": 0.81, "cell_moment_muB": {"r²SCAN+rVV10": 1.0, "HSE06+rVV10": 1.0, "rev-vdW-DF2": 1.0, "RPBE": 1.0}, "highest_filled_and_lowest_empty_level_from_the_upper_vacuum_eV": {"r²SCAN+rVV10": [-4.24, -3.17], "HSE06+rVV10": [-4.59, -3.01]}, "energy_of_bending_the_sheet_alone_eV": 2.3}, "path": {"about": "From above to below, in r²SCAN+rVV10. Energies count from the landing from above, and the images' include the smearing's entropy.", "steps": [{"minimum_eV": 0.0, "height_A": 1.19, "nearest_neighbours_A": {"N": [2.1, 2.11], "B": [2.37, 2.37]}}, {"hop": "climbed", "top_eV": 1.47, "images_height_A": [1.19, 1.1, -0.0, -1.04, -1.14, -1.19], "images_eV": [0.0, 0.21, 1.47, 0.35, 0.07, 0.0], "images_cell_moment_muB": [1.0, 1.0, 1.0, 1.0, 1.0, 1.0]}, {"minimum_eV": 0.0, "height_A": -1.19, "nearest_neighbours_A": {"N": [2.1, 2.11], "B": [2.37, 2.37]}}], "crosses_this_far_from_the_axis_A": 0.0}, "structures": {"about": "Cartesian positions in Å, from r²SCAN+rVV10, of the guest and of 24 of the sheet's atoms about its way.", "cell": [[14.996, 0.0, 0.0], [-7.498, 12.987, 0.0], [0.0, 0.0, 14.0]], "empty": ["B -1.95 2.53 0.00", "N -0.71 1.88 0.00", "N -1.90 3.98 0.00", "B 1.90 -3.95 0.00", "B 0.79 -1.63 0.00", "N 1.93 -2.51 0.00", "B 1.81 0.13 0.00", "N 3.14 -0.41 0.00", "B 0.60 2.41 0.00", "N 1.81 1.63 0.00", "N 0.61 3.90 0.00", "B 3.19 -1.84 0.00", "B 4.37 0.33 0.00", "B 3.07 2.43 0.00", "N 4.35 1.77 0.00", "N -4.39 -0.34 0.00", "N -3.07 -2.48 0.00", "B -3.17 0.42 0.00", "N -1.98 -0.32 -0.01", "N -3.20 1.85 0.00", "B -0.57 -3.87 0.00", "N 0.64 -4.65 0.00", "B -1.79 -1.72 0.00", "N -0.51 -2.38 0.00"], "landing_from_above": ["Sb -0.14 0.09 1.43", "B -1.83 2.52 0.31", "N -0.55 1.91 0.45", "N -1.86 3.97 0.08", "B 1.86 -3.98 0.10", "B 0.56 -1.91 0.38", "N 1.85 -2.53 0.28", "B 1.93 0.47 0.35", "N 3.11 -0.33 0.26", "B 0.64 2.59 0.11", "N 1.90 1.85 0.05", "N 0.63 4.01 -0.14", "B 3.10 -1.79 0.25", "B 4.38 0.38 0.08", "B 3.15 2.55 -0.12", "N 4.38 1.81 -0.06", "N -4.37 -0.37 0.11", "N -3.15 -2.55 -0.09", "B -3.10 0.32 0.33", "N -1.93 -0.48 0.48", "N -3.09 1.79 0.35", "B -0.64 -4.01 -0.07", "N 0.62 -4.70 -0.03", "B -1.93 -1.85 0.15", "N -0.66 -2.57 0.09"], "top_of_the_path": ["Sb 0.02 -0.01 0.00", "B -1.82 2.53 -0.15", "N -0.53 1.93 -0.27", "N -1.86 3.98 -0.21", "B 1.86 -3.99 0.33", "B 0.54 -1.98 0.61", "N 1.84 -2.53 0.35", "B 1.98 0.52 -0.61", "N 3.11 -0.34 -0.35", "B 0.67 2.64 -0.55", "N 1.95 1.93 -0.73", "N 0.65 4.07 -0.52", "B 3.06 -1.77 0.00", "B 4.39 0.38 -0.33", "B 3.19 2.61 -0.57", "N 4.41 1.83 -0.43", "N -4.38 -0.38 0.21", "N -3.20 -2.60 0.52", "B -3.10 0.31 0.15", "N -1.94 -0.51 0.27", "N -3.06 1.77 0.00", "B -0.66 -4.07 0.57", "N 0.62 -4.73 0.44", "B -1.95 -1.90 0.55", "N -0.70 -2.66 0.73"]}, "run_times": ["relaxation with r²SCAN+rVV10 in our DFT code (2 atoms): 4 s on 8 vCPUs (AMD EPYC).", "starting structures, relaxed by the learned potential PET-MAD-S 1.6 (70 atoms): 67 s on 4 vCPUs (AMD EPYC).", "r²SCAN+rVV10 relaxations in our DFT code, with searches for lower electronic states, 21 runs (70 to 71 atoms): 45 to 317 s each on 16 vCPUs (AMD EPYC).", "a search for resting places and paths, by the learned potential PET-MAD-S 1.6 (71 atoms): 384 s on 8 vCPUs (AMD EPYC).", "r²SCAN+rVV10 climbing elastic band in our DFT code, with a search for lower electronic states at its top, 2 runs (71 atoms): 489 to 507 s each on 16 vCPUs (AMD EPYC, Intel Xeon).", "single points in our DFT code, with searches for lower electronic states, by r²SCAN+rVV10, rev-vdW-DF2, RPBE, 4 runs (1 to 71 atoms): 46 to 299 s each on 16 vCPUs (AMD EPYC, Intel Xeon).", "HSE06+rVV10 single point in our DFT code, started from r²SCAN+rVV10's, with searches for lower electronic states, 3 runs (70 to 71 atoms): 20 to 27 s each on one H200.", "single points in our DFT code, with searches for lower electronic states, by r²SCAN+rVV10 (70 atoms): 100 s on 16 vCPUs (AMD EPYC).", "HSE06+rVV10 single point in our DFT code, started from r²SCAN+rVV10's, with searches for lower electronic states (1 atoms): 23 s on one H100.", "r²SCAN+rVV10 relaxation of the solid metal in our DFT code (2 atoms): 12 s on 8 vCPUs (AMD EPYC)."]}